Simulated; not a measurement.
{"formula": "Mg3Al2Si3O12", "space_group": "Ia-3d", "property": "the optical frequencies, with the atoms that move in each", "method": {"name": "lattice dynamics at Γ, starting from the crystal as relaxed in HSE06", "program": "our DFT code", "run_in": "HSE06", "as_run": ["Our DFT code calculated the vibrations at Γ by perturbation theory in HSE06, for the relaxed crystal. The force constants come from a coarser k-mesh than usual, and are corrected by the change that r²SCAN shows between the two."], "in_general": "The harmonic frequencies at the zone centre of the primitive cell are calculated in the ground state's own method and magnetic order, for a metal or an insulator. They leave out the longitudinal shift, anharmonicity and the rest of the zone, so they can't show that a crystal is stable. Against 15 or more crystals' measurements, r²SCAN's and HSE06's highest frequency was typically 2 or 3% off, more if soft. Our DFT code gives the force constants, or VASP the forces on displaced atoms, from which our own scripts take them. The scripts impose the crystal's symmetry and the acoustic sum rule, and find the modes."}, "notes": ["Our DFT code calculated the vibrations at Γ by perturbation theory in HSE06, for the relaxed crystal. The force constants come from a coarser k-mesh than usual, and are corrected by the change that r²SCAN shows between the two."], "values": {"lowest_optical_vibration_at_Γ_in_cm⁻¹": 106, "highest_vibration_at_Γ_without_the_longitudinal_shift_in_cm⁻¹": 1075}, "structure": {"cell": {"a": 11.446}, "sites": [["Mg", "24c", 0.125, 0, 0.25], ["Al", "16a", 0, 0, 0], ["Si", "24d", 0.375, 0, 0.25], ["O", "96h", 0.0328, 0.5503, 0.3466]], "relaxed_in": "HSE06", "starting_structure": "a measured one from the Crystallography Open Database"}, "notes_on_the_results": {"notes": ["Optical vibrations at Γ in cm⁻¹, each with the element that has the largest share of its kinetic energy: 106 (×3, 80% Mg), 118 (×3, 92% Mg), 119 (×3, 77% Mg), 136 (×3, 58% O), 138 (73% O), 153 (×3, 90% Mg), 167 (×3, 65% Mg), 173 (×3, 76% O), 186 (×3, 79% Mg), 197 (×3, 57% O), 206 (×3, 64% O), 207 (×3, 53% Mg), 208 (×2, 43% Mg), 209 (×2, 58% O), 214 (×3, 61% O), 220 (×3, 50% O), 235 (59% Mg), 258 (×3, 45% O), 265 (×3, 82% Mg), 265 (×3, 80% O), 277 (×3, 84% O), 287 (×3, 44% O), 288 (×3, 64% O), 296 (×2, 74% Mg), 307 (69% O), 307 (84% Mg), 309 (×2, 97% O), 312 (55% O), 320 (×3, 64% O), 323 (×3, 85% Mg), 331 (×3, 43% Mg), 335 (×3, 61% O), 337 (×2, 59% O), 343 (×3, 57% O), 344 (×3, 74% O), 346 (×3, 82% O), 348 (×2, 69% O), 351 (×3, 74% O), 359 (100% O), 373 (×2, 77% O), 373 (55% O), 375 (×2, 85% O), 380 (×3, 60% O), 381 (×3, 87% O), 382 (×3, 76% O), 393 (86% O), 403 (×3, 64% O), 421 (×3, 45% Al), 431 (×2, 50% O), 444 (81% O), 453 (×3, 59% O), 455 (×3, 60% Al), 465 (64% O), 476 (×3, 86% O), 477 (×3, 92% O), 491 (×3, 89% O), 502 (×3, 73% O), 504 (×3, 75% O), 505 (×2, 53% O), 513 (×3, 73% O), 518 (70% Al), 523 (×2, 98% O), 532 (×3, 47% Al), 537 (×3, 45% O), 555 (×2, 79% O), 563 (100% O), 577 (×3, 86% O), 582 (×3, 47% O), 586 (63% O), 600 (×3, 91% O), 631 (×2, 74% O), 636 (×3, 69% O), 650 (×3, 63% O), 650 (×3, 80% O), 661 (×2, 61% O), 671 (×3, 61% O), 714 (68% O), 863 (×3, 62% O), 874 (×2, 100% O), 878 (×3, 58% O), 881 (×3, 60% O), 882 (×3, 78% O), 895 (×3, 94% O), 911 (×3, 62% O), 912 (×3, 58% O), 917 (98% O), 919 (×2, 91% O), 922 (×3, 66% O), 934 (100% O), 949 (×2, 56% O), 950 (×2, 54% O), 963 (×3, 70% O), 982 (×3, 60% O), 982 (×3, 68% O), 1040 (64% O), 1055 (58% O), 1075 (×3, 62% O). In a polar crystal these are the transverse frequencies.", "Each element's frequency in cm⁻¹, if one of its atoms moved in every primitive cell, all in step, with the other atoms held, as a root mean square over sites and directions: Mg 259, Al 462, Si 672 and O 584. The root mean square of all the frequencies at Γ, with the three acoustic ones as zero, is 551 cm⁻¹."]}, "run_times": {"this_calculation": ["Our DFT code, HSE06 DFPT Γ-point phonons with their ground state (80 atoms, 2×2×2 k-mesh): 9.8 min on 32 vCPUs (Intel Xeon).", "Our DFT code, r²SCAN DFPT Γ-point phonons with their ground state, 2 runs (80 atoms): 75 s (2×2×2 k-mesh) and 2.5 min (3×3×3 k-mesh) on 16 vCPUs (AMD EPYC).", "Together these used 6.2 vCPU-hours."]}}